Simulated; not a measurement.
{"property": "binding energies and charge levels of a defect pair", "host": "wurtzite GaN", "formula": "GaN", "space_group": "P6_3mc", "defect": "S on a site of N next to a vacancy of N", "symbol": "S_N–v_N", "method": "The defects' values and the gaps are calculated by DFT, and not measured. The main ones are the hybrid HSE06's, with r²SCAN's beside them where those were obtained. The program is the DFT code, a plane-wave PAW code, at 420 eV, with one mean-value k-point in each supercell. In every functional the cell is held at r²SCAN's lattice, and the host's sites and the distances between them are r²SCAN's. At each charge r²SCAN relaxed many starts in the small cell (sites, bonds made or broken, spins and random moves), and the best of those in the main cell. HSE06 then relaxed the best few at the charges that might be stable, with further starts where a carrier might settle on one atom. Charged cells have Kumagai and Oba's correction (Phys. Rev. B 89, 195205), by our own code, with the static permittivity. Band edges are the perfect crystal's in the same functional, a hybrid's from a coarse mesh plus r²SCAN's change to a fine one, and they aren't shifted to the measured gap. As a check of the size, r²SCAN's lowest structures were relaxed again in the large cell. There is no spin–orbit coupling, dispersion term or vibrational energy. Each run's spin is collinear and fixed. Open shells with no net spin were tried only on dangling bonds in a covalent crystal, or where some moments had turned over by themselves. Holes on separate anions were mostly tried only with parallel spins, so their net spin is undecided.", "known_error": "Against 60 measured levels of pairs, most of them in Si and none a deep one in an oxide, this method's HSE06 missed by 0.09 eV on average and by at most 0.42, so close levels or spins may be in the wrong order, and 14 of the 60 came out metastable or at or beyond a band's edge. Against 18 measured binding energies HSE06 missed by 0.21 eV on average and by at most 0.74, nearly always binding too strongly. Other functionals' values weren't checked against measurements. Levels in wide-gap oxides and nitrides are probably less sure, since they move with the share of exact exchange. The large cell moved about 95% of r²SCAN's levels and bindings by 0.09 eV or less, though it tends to move a layered host's further. Searching 61 defects again, with three times the random moves, found a lower state in HSE06 for 5 of them, by 0.2 to 0.5 eV, and at 7 of 183 stable charges.", "definitions": "The two parts are nearest neighbours of their kinds of site, and an interstitial lies beside its partner or on an atom beside it. A binding energy is the separate parts' energy less the pair's, so it's positive where they attract. At a fixed charge the parts share it in the cheapest way that their counted states allow, which may leave a hole (h⁺) or an electron (e⁻) to the crystal. At a given Fermi level each has its own stable charge, and electrons come and go at that level. A neutral defect is the lowest of its neutral state and its charged ones with their carriers given to the crystal, at the band's edge or self-trapped. Each charge has the lowest sites, shape and spin that were found for it, so a level may join states on unlike sites. Levels are thermodynamic. Stable charges, structures and unlabelled values are HSE06's. A level at or just beyond an edge is of a localised state, and may lie inside the real gap, above all where HSE06's is too narrow. Another functional's values are for the same charges, from its own valence band, and may lie outside its own gap. They're left out where no such state was obtained in it, or its lowest isn't counted. A state isn't counted if a carrier has over 30% of its weight spread on the far half of the atoms, so shallow, hydrogen-like levels are missing, and such a donor or acceptor shows as charged across the gap. Nor is one in which the host breaks down at an extreme charge, by joining its anions with more holes than the parts bring or by further atoms leaving their sites, though most that have a milder charge's shape do count, as do most pairs with v_O at +2. Such states weren't searched in full. A state's energy is its cell's less the perfect cell's, with its electrons exchanged at the valence band's top and no reservoir for its atoms. Its nearest atoms are in Å from its middle. An atom's moment is the spin in its share of the cell, which can be a neighbour's dangling bond's. A small v is a vacancy.", "notes_with_values_in_HSE06_unless_they_name_another_method": ["Some of these results are doubtful; see the notes after them."], "band_gap_eV": {"HSE06": 3.2, "r2SCAN": 2.35}, "binding_energies": {"at_fixed_charge": [{"reaction": "S_N(+1) + v_N(+1) → S_N–v_N(+2)", "binding_eV": {"HSE06": -0.18, "r2SCAN": -0.17, "r2SCAN_in_the_large_cell": -0.17}}, {"reaction": "S_N(+1) + v_N(0) → S_N–v_N(+1)", "binding_eV": {"HSE06": 0.53, "r2SCAN": 0.52, "r2SCAN_in_the_large_cell": 0.51}}, {"reaction": "S_N(+1) + v_N(-1) → S_N–v_N(0)", "binding_eV": {"HSE06": 1.21, "r2SCAN": 1.18, "r2SCAN_in_the_large_cell": 1.17}}], "by_fermi_level_in_HSE06": [{"fermi_level": "the valence band's top", "reaction": "S_N(+1) + v_N(+3) + 2 e⁻ → S_N–v_N(+2)", "binding_eV": {"HSE06": -1.03}}, {"fermi_level": "mid-gap", "reaction": "S_N(+1) + v_N(+1) → S_N–v_N(+2)", "binding_eV": {"HSE06": -0.18}}, {"fermi_level": "the conduction band's bottom", "reaction": "S_N(+1) + v_N(0) + e⁻ → S_N–v_N(0)", "binding_eV": {"HSE06": 1.22}}], "between_neutral_defects_in_HSE06": {"binding_eV": {"HSE06": 1.22}, "with_their_carriers_in_the_crystal": ["S_N(+1)"]}}, "stable_charges_in_HSE06": [2, 1, 0], "charge_transition_levels": [{"transition": "(+2/+1)", "above_valence_band_eV": {"HSE06": 2.38, "r2SCAN": 1.73, "r2SCAN_in_the_large_cell": 1.73}, "below_conduction_band_in_HSE06_eV": 0.82}, {"transition": "(+1/0)", "above_valence_band_eV": {"HSE06": 2.51, "r2SCAN": 1.95, "r2SCAN_in_the_large_cell": 1.95}, "below_conduction_band_in_HSE06_eV": 0.69}], "levels_at_or_just_beyond_an_edge_in_HSE06": [{"transition": "(+4/+2)", "above_valence_band_eV": {"HSE06": -0.08, "r2SCAN": -0.63, "r2SCAN_in_the_large_cell": -0.62}, "below_conduction_band_in_HSE06_eV": 3.28}], "parts_alone": {"S_N": {"stable_charges_in_HSE06": [1], "charge_transition_levels": []}, "v_N": {"stable_charges_in_HSE06": [3, 1, 0], "charge_transition_levels": [{"transition": "(+3/+1)", "above_valence_band_eV": {"HSE06": 0.43, "r2SCAN": -0.14, "r2SCAN_in_the_large_cell": -0.13}, "below_conduction_band_in_HSE06_eV": 2.77}, {"transition": "(+1/0)", "above_valence_band_eV": {"HSE06": 3.09, "r2SCAN": 2.42, "r2SCAN_in_the_large_cell": 2.42}, "below_conduction_band_in_HSE06_eV": 0.11}], "levels_of_metastable_charges_between": [{"transition": "(+3/+2)", "above_valence_band_eV": {"HSE06": 0.47, "r2SCAN": -0.13, "r2SCAN_in_the_large_cell": -0.11}, "below_conduction_band_in_HSE06_eV": 2.73}, {"transition": "(+2/+1)", "above_valence_band_eV": {"HSE06": 0.38, "r2SCAN": -0.15, "r2SCAN_in_the_large_cell": -0.14}, "below_conduction_band_in_HSE06_eV": 2.81}], "levels_at_or_just_beyond_an_edge_in_HSE06": [{"transition": "(0/-1)", "above_valence_band_eV": {"HSE06": 3.19, "r2SCAN": 2.61, "r2SCAN_in_the_large_cell": 2.61}, "below_conduction_band_in_HSE06_eV": 0.01}]}}, "states": [{"method": "HSE06", "charge": 4, "stable_for_fermi_levels_eV": null, "net_spin_μB": 0, "structure": "One S lies on a 4-fold site of N, with 4 Ga at 2.21 to 2.31 Å. A 4-fold site of N is empty, 3.06 Å from the S.", "energy_eV": {"HSE06": -134.508}, "of_which_Kumagai_Oba_correction_eV": 2.565}, {"method": "HSE06", "charge": 3, "stable_for_fermi_levels_eV": null, "net_spin_μB": 1, "structure": "One S lies on a 4-fold site of N, with 4 Ga at 2.23 to 2.30 Å. A 4-fold site of N is empty, 3.09 Å from the S. Its largest moments, in μB, are 0.28 on Ga and 0.15 on Ga.", "energy_eV": {"HSE06": -134.522}, "of_which_Kumagai_Oba_correction_eV": 1.46}, {"method": "HSE06", "charge": 2, "stable_for_fermi_levels_eV": [0.0, 2.38], "net_spin_μB": 0, "structure": "One S lies on a 4-fold site of N, with 4 Ga at 2.26 to 2.28 Å. A 4-fold site of N is empty, 3.09 Å from the S.", "energy_eV": {"HSE06": -134.675}, "of_which_Kumagai_Oba_correction_eV": 0.668, "nearest_atoms": ["S 0.78 1.33 -0.01", "Ga 0.68 -0.82 0.71", "Ga -0.76 -3.20 0.67", "Ga -2.48 -0.35 0.71", "Ga -0.77 -1.34 -2.15", "Ga -1.01 2.48 0.75", "Ga 0.81 1.44 -2.28", "Ga 2.62 2.45 0.74"], "next_state_found": {"method": "HSE06", "higher_by_eV": {"HSE06": 0.06}, "net_spin_μB": 0, "structure": "One S lies on a 4-fold site of N, with 4 Ga at 2.25 to 2.30 Å. A 4-fold site of N is empty, 3.11 Å from the S."}}, {"method": "HSE06", "charge": 1, "stable_for_fermi_levels_eV": [2.38, 2.51], "net_spin_μB": 1, "structure": "One S lies on a 4-fold site of N, with 4 Ga at 2.26 to 2.34 Å. A 4-fold site of N is empty, 3.03 Å from the S. Of the host's other atoms, these have drawn together: Ga–Ga from 3.18 to 2.62 Å. Its largest moments, in μB, are 0.17 on Ga, 0.16 on Ga, 0.15 on Ga and 0.10 on Ga.", "energy_eV": {"HSE06": -132.297}, "of_which_Kumagai_Oba_correction_eV": 0.179, "nearest_atoms": ["S -1.51 -0.02 0.01", "Ga 0.44 -1.07 0.76", "Ga 1.51 1.88 0.56", "Ga 3.06 -0.98 0.69", "Ga 1.50 0.11 -1.97", "Ga -1.66 2.11 0.72", "Ga -1.66 0.03 -2.26", "Ga -3.44 -1.02 0.72"], "next_state_found": {"method": "HSE06", "higher_by_eV": {"HSE06": 0.17}, "net_spin_μB": 1, "structure": "One S lies on a 4-fold site of N, with 4 Ga at 2.25 to 2.32 Å. A 4-fold site of N is empty, 3.05 Å from the S. Its largest moments, in μB, are 0.29 on Ga and 0.16 on Ga."}}, {"method": "HSE06", "charge": 0, "stable_for_fermi_levels_eV": [2.51, 3.2], "net_spin_μB": 0, "structure": "One S lies on a 4-fold site of N, with 4 Ga at 2.27 to 2.40 Å. A 4-fold site of N is empty, 2.98 Å from the S. Of the host's other atoms, these have drawn together: Ga–Ga from 3.18 to 2.49 Å.", "energy_eV": {"HSE06": -129.791}, "of_which_Kumagai_Oba_correction_eV": 0, "nearest_atoms": ["S 0.00 0.88 1.20", "Ga 0.00 0.83 -1.20", "Ga -1.34 -1.89 -0.49", "Ga 1.34 -1.89 -0.48", "Ga 0.00 -0.71 -3.16", "Ga 0.00 -1.17 2.16", "Ga 1.79 1.98 2.09", "Ga -1.79 1.98 2.10"], "next_state_found": {"method": "HSE06", "higher_by_eV": {"HSE06": 0.33}, "net_spin_μB": 0, "structure": "One S lies on a 4-fold site of N, with 4 Ga at 2.25 to 2.34 Å. A 4-fold site of N is empty, 3.03 Å from the S. Of the host's other atoms, these have drawn together: Ga–Ga from 3.18 to 2.57 Å."}}, {"method": "HSE06", "charge": -1, "stable_for_fermi_levels_eV": null, "net_spin_μB": 1, "structure": "One S lies on a 4-fold site of N, with 4 Ga at 2.26 to 2.41 Å. A 4-fold site of N is empty, 3.01 Å from the S. Of the host's other atoms, these have drawn together: Ga–Ga from 3.18 to 2.40 Å. Its largest moments, in μB, are 0.20 on Ga, 0.19 on Ga and 0.11 on Ga.", "energy_eV": {"HSE06": -125.902}, "of_which_Kumagai_Oba_correction_eV": 0.137}], "search": {"charges_tried": [-2, -1, 0, 1, 2, 3, 4, 5, 6], "r2SCAN_relaxations_in_the_small_cell": 457, "r2SCAN_relaxations_in_the_main_cell": 56, "HSE06_relaxations": 17}, "host_crystal": {"lattice": "relaxed in r²SCAN", "primitive_cell_Å": ["3.1830 0.0000 0.0000", "-1.5915 2.7566 0.0000", "0.0000 0.0000 5.1833"], "atoms_Å": ["Ga 0.0000 1.8377 0.0001", "Ga 1.5915 0.9189 2.5917", "N 0.0000 1.8377 1.9530", "N 1.5915 0.9189 4.5447"], "static_permittivity_in_r2SCAN_xx_yy_zz": [9.6, 9.6, 10.6], "supercells": {"small": {"atoms": 72, "nearest_image_Å": 9.9}, "main": {"atoms": 156, "nearest_image_Å": 12.6, "matrix": [[3, -1, 1], [-2, -3, 2], [1, -2, -2]], "k_point": [0.23, 0.27, 0.25]}, "large": {"atoms": 312, "nearest_image_Å": 16.4}}}, "notes_on_the_results": {"notes_with_values_in_HSE06_unless_they_name_another_method": ["S_N–v_N(+4) has a charge correction of 2.6 eV, so its energy is less sure.", "S_N–v_N(+4) fits a point charge poorly, so its correction may be off by 0.2 eV, by a rough estimate."]}, "run_times": ["search of many r²SCAN relaxations, four at a time, in the small cell, 14 runs (71 to 72 atoms): 372 to 1,422 s each on 16 vCPUs (AMD EPYC, Intel Xeon).", "r²SCAN relaxation, in the main cell, 61 runs: 49 to 394 s each on 8 vCPUs (AMD EPYC, Intel Xeon).", "HSE06 band edges, in the primitive cell (4 atoms): 11 s on 32 vCPUs (AMD EPYC).", "r²SCAN band edges, in the primitive cell, 2 runs (4 atoms): 6 to 9 s each on 32 vCPUs (AMD EPYC).", "HSE06 relaxation, in the main cell, 18 runs: 6 to 13 s each on one H100.", "r²SCAN relaxation, in the large cell: 58 s on 32 vCPUs (AMD EPYC).", "r²SCAN relaxation, in the large cell, 4 runs: 6 to 9 s each on one H100."]}